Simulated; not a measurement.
{"formula": "La3Ni2Rh2Si4", "space_group": "Immm", "property": "orbital make-up of the electronic states", "method": {"name": "r²SCAN, with Löwdin's projections of the states", "program": "our DFT code", "known_error": "In our tests on 61 crystals, our DFT code and VASP agreed within 0.05 eV on a centre and 1 point on a share nine times in ten, but another choice of orbitals often changes a share by 10 to 60% of itself, and typically moves a centre by 0.1 eV, or by 0.3 for an early metal's d and 0.7 for a metal's p."}, "notes": ["Our DFT code projects the states on free atoms' orbitals, made orthogonal by Löwdin's method, and our own script averages over energy, so counts and shares are approximate.", "A shell's centre is the mean energy of the middle 80% of its filled states, over all its element's atoms, and its marks are the means around their 10% and 90% points. Its count includes its share of the bonds, so a formally empty shell has one too.", "Energies are from the Fermi level, and states are counted down to −12 eV, or −17 for La 5d and Si 3p. A shell may have gaps between its marks, so its centre is a mean and needn't be a level. Weight in a distant band can pull a mark far out, and the centre too.", "Densities of states are of both spins, and are converged to about 5%, except beside narrow peaks and in dips. Those at the Fermi level are averaged over about 0.1 eV, so beside a steep edge they take in its tail.", "The rest of the states lies in shells that aren't named, such as most elements' outer s, or in no orbital, as between the atoms. Most metals' empty p shells aren't projected on, so their neighbours' counts and shares take in part of that weight.", "The d shell of La is wide enough to take in part of the neighbours' states, so its weight in the filled states and at the Fermi level can be too high.", "The f shell of La is empty in the free atom, so its count is mixed in from other states, and its weight in the filled states and at the Fermi level depends much on the projection."], "values": {"filled_shells": {"La 5d": {"electrons_per_atom": 2.1, "centre_eV": -2.71, "lower_mark_eV": -7.4, "upper_mark_eV": -0.4}, "La 4f": {"electrons_per_atom": 0.2, "centre_eV": -1.85, "lower_mark_eV": -4.7, "upper_mark_eV": -0.3}, "Ni 3d": {"electrons_per_atom": 8.9, "centre_eV": -2.19, "lower_mark_eV": -3.6, "upper_mark_eV": -0.9}, "Rh 4d": {"electrons_per_atom": 8.4, "centre_eV": -2.56, "lower_mark_eV": -4.1, "upper_mark_eV": -1.1}, "Si 3p": {"electrons_per_atom": 2.9, "centre_eV": -3.08, "lower_mark_eV": -6.2, "upper_mark_eV": -0.6}}, "states_at_the_fermi_level_per_eV_per_atom": 0.65, "mean_states_per_eV_per_atom_in_ranges_from_the_fermi_level": {"−1.5 to 0 eV": 0.69, "−0.3 to 0 eV": 0.56, "0 to 0.3 eV": 0.72, "0 to 1.5 eV": 0.57}, "shares_at_the_fermi_level_percent": {"Si 3p": 30, "La 5d": 26, "Ni 3d": 18, "Rh 4d": 15, "La 4f": 4, "the rest": 8}, "states_at_the_fermi_level_per_eV_per_atom_of_its_element": {"La 5d": 0.61, "La 4f": 0.088, "Ni 3d": 0.64, "Rh 4d": 0.52, "Si 3p": 0.53}}, "structure": {"cell": {"a": 4.132, "b": 4.199, "c": 24.169}, "sites": [["La", "2a", 0, 0, 0], ["La", "4j", 0.5, 0, 0.1494], ["Ni", "4i", 0, 0, 0.2488], ["Rh", "4j", 0.5, 0, 0.3979], ["Si", "4i", 0, 0, 0.4503], ["Si", "4j", 0.5, 0, 0.295]], "relaxed_in": "r²SCAN", "starting_structure": "a calculated one from the Open Quantum Materials Database"}, "ground_state": {"method": "r²SCAN", "program": "our DFT code", "energy_above_hull_meV_per_atom": 49, "magnetic_order": "none"}, "notes_on_the_results": {"notes": ["Within 1.5 eV of the Fermi level the density of states, per eV and atom and averaged over about 0.1 eV, is highest (1.02) at −0.65 eV. It stays above half of that from −0.93 to +0.83 eV. Within 1.5 eV of the Fermi level it is lowest (0.40) at the upper end of that range."]}, "run_times": {"this_property": ["Our DFT code, r²SCAN single point with density of states (11 atoms, 9×9×9 k-mesh, 16×16×16 k-mesh for the density of states): 65 s on 16 vCPUs (AMD EPYC)."]}}